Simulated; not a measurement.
{"material": "amorphous SiO₂/largely crystalline HfO₂ with an oxide layer of 75% Po and 25% Ra", "family": "dipole layers between amorphous silica and largely crystalline hafnia", "design": {"dopant": "Ra", "codopant": "Po", "share": 75}, "added_cations_1e14_per_cm2": {"Po": 5.44, "Ra": 1.81}, "method": "Learned potentials made this structure. NEP89 quenched the two films, and PET-MAD relaxed them, and then, with every mass set to 25 u, melted the middle of the stack at 5000 K, held it at 3200 K for 4.5 ps, cooled it to 1400 K in 9 ps and then to 100 K, and relaxed it. r²SCAN at 500 eV (PAW, Γ point, dipole correction) then relaxed it for up to 12 steps, towards 0.12 eV/Å. Atoms tagged 0 stayed where the potentials put them, and those tagged 2 moved as one body. The undoped stacks' and crystalline oxides' values were calculated beforehand in the DFT code, with the same PAW files. A threshold shift is the vacuum step of a blank, which is the same stack with a layer of HfO₂, less this stack's.", "check_against_measurements": "This method missed its check: for six elements, differences between mean shifts were 0.32 V off, where 0.25 was allowed and predicting no change gives 0.44. That supports a large change's direction, and not its size. The other quantities are unchecked. No measured shift was compared for Po. No measured shift was compared for Ra.", "limits": "There is no silicon channel, gate metal or fixed charge, and the layer was put at the interface by hand. The potentials have no explicit long-range electrostatics. PET-MAD's energies favour large dipoles more than r²SCAN's do, so it probably exaggerates differences between layers. The slab's free faces can set its gap. The melt's height is fixed by an assumed volume for each oxide, which the added thickness mostly repeats.", "note": "This is one small glass. Its step scatters from glass to glass by 0.6 to 1.2 V, depending on the layer, so only the mean of many is a prediction. A state's shares are as the DFT code divides it among the atoms, and another division would give other shares.", "zero_of_the_shifts": "The blank only adds HfO₂ to HfO₂, which should shift nothing, yet its vacuum step lies 0.26 ± 0.05 V from that of the stack with no layer, for an unknown cause. So the zero of these shifts is unsure by about that much, and those from the blank were mostly more negative than the measured ones.", "threshold_shift_of_all_cells_V": {"mean": -1.266, "standard_error": 0.074, "cells": 126, "mean_from_the_stack_with_no_layer": -0.997}, "r2SCAN": {"vacuum_step_hafnia_less_silica_eV": -0.234, "slab_gap_eV": 3.103, "highest_filled_state_shares": {"O": 0.95, "Si": 0.0, "Hf": 0.04, "Po": 0.0, "Ra": 0.0}, "lowest_empty_state_shares": {"O": 0.5, "Si": 0.01, "Hf": 0.03, "Po": 0.45, "Ra": 0.01}, "threshold_shift_V": -1.315, "largest_force_left_eV_per_angstrom": 0.605, "dopants": {"Po": {"effective_coordination_number": 3.72, "oxygen_bond_angstrom": 2.076, "share_of_its_oxygens_on_Si": 0.42, "share_of_its_oxygens_on_Hf": 0.32}, "Ra": {"effective_coordination_number": 8.46, "oxygen_bond_angstrom": 2.909, "share_of_its_oxygens_on_Si": 0.25, "share_of_its_oxygens_on_Hf": 0.56}}, "Si_O_Si_bridges": 44, "oxygens_on_one_Si": 9, "O_O_bonds": 0}, "structure_from_the_learned_potentials": {"cell_angstrom": [10.5, 10.5, 30.0], "elements": "O O Si O O O O O O O Si O O O Si Si O O Si Si O O Si Si O O Si O Si Si O Si Si Si Si Si O Si Si O Si O Si O O O O O Si O O O O O O Si O O O O O O O Si O O Si O O O O O Hf O O Hf O O O O O Hf Hf Hf O Hf O O O O Hf O O O Hf O O Hf Hf O O O O O O O Hf O O O Hf Hf Hf O O O O O O O O Hf O O O Hf Hf Hf O Hf O Hf O O Hf O O O O Hf Hf Hf O O O O Po O O O O O Po Po O O O Ra O O O Po Ra Po Po O", "tags": "0101110100101101000010010111110001110000000001010000111101111101111110002112122122111122222122111122112112122111211221212211211212222112112212211111111111111111111111", "positions_angstrom": [[8.918, 8.432, 8.477], [2.336, 1.85, 14.016], [9.775, 1.052, 7.243], [7.69, 10.041, 10.164], [9.618, 8.695, 11.198], [5.57, 0.686, 11.218], [4.837, 8.443, 8.074], [0.753, 10.434, 12.818], [6.283, 1.078, 8.69], [0.777, 1.049, 6.656], [5.923, 7.296, 11.254], [5.702, 6.305, 5.646], [1.085, 10.03, 10.311], [4.941, 6.713, 10.09], [7.134, 6.383, 6.518], [2.194, 0.32, 13.528], [3.78, 4.45, 5.391], [2.109, 9.531, 5.531], [1.842, 8.138, 6.372], [5.511, 2.351, 8.045], [5.261, 8.66, 11.833], [2.535, 3.349, 7.345], [4.111, 5.93, 6.042], [8.091, 3.695, 10.516], [6.579, 3.515, 7.822], [3.214, 5.084, 18.939], [0.649, 1.03, 9.907], [4.244, 4.0, 11.946], [0.576, 9.274, 11.662], [8.456, 8.641, 10.044], [4.159, 5.885, 7.666], [8.142, 3.76, 7.544], [2.794, 3.078, 8.914], [10.453, 3.084, 12.1], [2.706, 4.547, 11.595], [1.132, 9.652, 15.788], [8.94, 2.442, 6.943], [2.239, 0.499, 6.229], [9.228, 8.556, 6.886], [8.087, 7.658, 6.116], [5.133, 6.892, 8.509], [8.111, 5.044, 6.519], [3.501, 2.99, 6.08], [4.367, 2.756, 9.114], [4.866, 2.257, 6.57], [0.025, 1.827, 11.132], [2.849, 6.98, 5.723], [6.702, 4.458, 10.835], [3.508, 9.333, 8.404], [3.264, 0.193, 7.51], [6.653, 6.576, 8.061], [2.259, 8.384, 7.941], [7.398, 7.534, 10.617], [2.662, 5.934, 12.398], [1.397, 3.786, 12.24], [4.46, 9.993, 11.358], [0.204, 7.961, 6.429], [2.509, 4.313, 9.974], [7.73, 2.116, 10.655], [5.892, 6.192, 12.455], [1.434, 8.071, 12.265], [8.863, 2.338, 15.827], [8.663, 4.085, 9.055], [6.831, 0.87, 10.197], [3.704, 9.739, 9.953], [9.284, 4.076, 11.555], [5.777, 4.568, 12.176], [1.923, 1.816, 9.362], [2.44, 9.832, 14.798], [9.102, 10.183, 6.634], [2.8, 1.732, 5.298], [9.939, 0.973, 8.863], [10.307, 8.0, 24.275], [6.848, 10.124, 18.924], [8.655, 2.654, 20.816], [6.806, 2.752, 24.278], [2.039, 2.238, 17.306], [1.56, 4.046, 24.65], [3.307, 1.277, 22.888], [8.643, 7.887, 20.592], [10.305, 9.252, 22.692], [3.307, 2.751, 24.276], [5.211, 1.144, 19.45], [10.356, 9.075, 20.66], [3.39, 0.211, 19.173], [8.44, 6.228, 19.41], [8.557, 1.607, 24.702], [3.307, 6.528, 22.89], [6.808, 6.527, 22.89], [8.555, 9.296, 24.65], [8.557, 5.415, 23.177], [8.464, 10.431, 21.072], [10.308, 6.53, 22.886], [1.556, 1.605, 24.7], [1.4, 0.905, 18.829], [8.422, 5.155, 21.115], [6.666, 7.535, 18.961], [0.0, 3.712, 20.441], [3.307, 8.001, 24.277], [5.056, 1.605, 24.701], [1.441, 7.977, 20.331], [10.101, 10.2, 19.031], [10.306, 1.278, 22.889], [3.431, 0.017, 12.482], [9.023, 7.352, 17.75], [5.057, 6.855, 24.702], [7.543, 8.568, 17.363], [6.806, 9.251, 22.693], [10.306, 4.002, 22.695], [6.92, 2.233, 19.008], [6.748, 8.914, 20.625], [8.597, 1.154, 19.439], [6.808, 8.0, 24.277], [10.219, 2.215, 18.876], [10.052, 5.07, 19.033], [5.053, 4.046, 24.65], [8.553, 4.047, 24.652], [5.007, 2.551, 16.05], [6.807, 1.278, 22.89], [5.101, 2.531, 20.916], [8.559, 6.855, 24.702], [5.057, 0.165, 23.177], [6.736, 7.52, 15.959], [4.274, 2.852, 18.695], [3.306, 4.001, 22.692], [3.313, 3.827, 20.566], [6.836, 3.706, 20.573], [1.556, 0.165, 23.174], [5.055, 5.143, 20.936], [5.056, 5.415, 23.177], [5.056, 9.295, 24.65], [8.555, 0.166, 23.177], [6.806, 4.0, 22.694], [6.437, 0.827, 14.372], [3.245, 9.054, 20.454], [1.555, 9.296, 24.648], [1.482, 10.447, 20.956], [1.578, 4.947, 21.097], [3.307, 9.25, 22.692], [10.307, 2.751, 24.278], [4.87, 6.461, 19.257], [1.556, 5.416, 23.177], [1.556, 6.855, 24.702], [3.585, 7.912, 18.832], [1.788, 2.558, 20.181], [5.004, 7.859, 20.858], [4.994, 2.154, 14.032], [6.882, 4.989, 18.958], [0.491, 8.21, 15.334], [0.129, 0.422, 15.44], [5.188, 10.365, 21.028], [5.211, 5.066, 14.782], [3.5, 3.712, 17.09], [8.57, 0.623, 14.729], [9.963, 2.546, 13.543], [2.552, 6.404, 15.242], [6.444, 3.507, 13.241], [1.298, 6.913, 17.843], [8.128, 10.201, 16.431], [4.741, 6.086, 17.154], [10.483, 4.84, 15.325], [1.146, 6.621, 13.793], [7.576, 4.713, 16.16], [0.47, 2.856, 15.366], [4.732, 6.882, 15.276], [1.521, 9.806, 17.335]]}, "structure_after_r2SCAN": {"cell_angstrom": [10.5, 10.5, 30.0], "elements": "O O Si O O O O O O O Si O O O Si Si O O Si Si O O Si Si O O Si O Si Si O Si Si Si Si Si O Si Si O Si O Si O O O O O Si O O O O O O Si O O O O O O O Si O O Si O O O O O Hf O O Hf O O O O O Hf Hf Hf O Hf O O O O Hf O O O Hf O O Hf Hf O O O O O O O Hf O O O Hf Hf Hf O O O O O O O O Hf O O O Hf Hf Hf O Hf O Hf O O Hf O O O O Hf Hf Hf O O O O Po O O O O O Po Po O O O Ra O O O Po Ra Po Po O", "tags": "0101110100101101000010010111110001110000000001010000111101111101111110002112122122111122222122111122112112122111211221212211211212222112112212211111111111111111111111", "positions_angstrom": [[8.918, 8.432, 8.477], [2.236, 1.62, 14.161], [9.775, 1.052, 7.243], [7.691, 10.056, 10.174], [9.586, 8.669, 11.174], [5.557, 0.696, 11.194], [4.837, 8.443, 8.074], [0.76, 10.3, 12.762], [6.283, 1.078, 8.69], [0.777, 1.049, 6.656], [5.919, 7.277, 11.233], [5.702, 6.305, 5.646], [1.078, 9.969, 10.245], [4.932, 6.688, 10.08], [7.134, 6.383, 6.518], [2.174, 0.139, 13.531], [3.78, 4.45, 5.391], [2.109, 9.531, 5.531], [1.842, 8.138, 6.372], [5.511, 2.351, 8.045], [5.268, 8.661, 11.784], [2.535, 3.349, 7.345], [4.111, 5.93, 6.042], [8.127, 3.73, 10.571], [6.579, 3.515, 7.822], [3.197, 4.29, 18.672], [0.678, 0.995, 9.881], [4.339, 3.904, 11.897], [0.572, 9.182, 11.582], [8.431, 8.644, 10.027], [4.159, 5.885, 7.666], [8.142, 3.76, 7.544], [2.794, 3.078, 8.914], [10.547, 3.028, 12.128], [2.828, 4.462, 11.566], [1.101, 9.131, 15.608], [8.94, 2.442, 6.943], [2.239, 0.499, 6.229], [9.228, 8.556, 6.886], [8.087, 7.658, 6.116], [5.133, 6.892, 8.509], [8.111, 5.044, 6.519], [3.501, 2.99, 6.08], [4.367, 2.756, 9.114], [4.866, 2.257, 6.57], [0.144, 1.783, 11.144], [2.849, 6.98, 5.723], [6.822, 4.516, 11.088], [3.508, 9.333, 8.404], [3.264, 0.193, 7.51], [6.653, 6.576, 8.061], [2.259, 8.384, 7.941], [7.377, 7.536, 10.57], [2.806, 5.922, 12.223], [1.507, 3.747, 12.29], [4.464, 9.983, 11.332], [0.204, 7.961, 6.429], [2.502, 4.282, 9.967], [7.751, 2.139, 10.63], [5.912, 6.258, 12.478], [1.391, 7.927, 12.132], [8.674, 1.782, 15.67], [8.663, 4.085, 9.055], [6.844, 0.898, 10.195], [3.686, 9.746, 9.945], [9.424, 4.043, 11.522], [5.791, 4.553, 12.472], [1.95, 1.779, 9.322], [2.412, 9.482, 14.657], [9.102, 10.183, 6.634], [2.8, 1.732, 5.298], [9.939, 0.973, 8.863], [10.225, 7.124, 24.058], [6.775, 9.315, 18.743], [8.576, 1.826, 20.601], [6.724, 1.876, 24.06], [1.954, 1.492, 17.138], [1.478, 3.169, 24.432], [3.225, 0.401, 22.671], [8.577, 7.048, 20.366], [10.223, 8.376, 22.474], [3.225, 1.875, 24.058], [5.113, 0.324, 19.28], [10.291, 8.232, 20.438], [3.311, -0.612, 18.984], [8.384, 5.404, 19.186], [8.475, 0.73, 24.485], [3.225, 5.652, 22.673], [6.726, 5.651, 22.672], [8.473, 8.419, 24.432], [8.475, 4.539, 22.96], [8.386, 9.582, 20.853], [10.226, 5.653, 22.669], [1.474, 0.728, 24.483], [1.318, 0.09, 18.651], [8.337, 4.315, 20.878], [6.616, 6.752, 18.712], [-0.085, 2.89, 20.226], [3.225, 7.125, 24.06], [4.974, 0.729, 24.484], [1.375, 7.145, 20.074], [10.004, 9.362, 18.806], [10.224, 0.402, 22.672], [3.438, -0.014, 12.472], [8.948, 6.555, 17.51], [4.975, 5.979, 24.484], [7.532, 7.866, 17.219], [6.724, 8.374, 22.476], [10.224, 3.126, 22.478], [6.819, 1.406, 18.851], [6.674, 8.074, 20.43], [8.509, 0.335, 19.24], [6.726, 7.124, 24.059], [10.14, 1.394, 18.663], [9.976, 4.241, 18.811], [4.971, 3.17, 24.433], [8.471, 3.171, 24.434], [5.166, 2.251, 15.807], [6.725, 0.402, 22.673], [4.99, 1.69, 20.732], [8.477, 5.978, 24.485], [4.975, -0.712, 22.96], [6.75, 6.989, 15.693], [4.219, 2.03, 18.459], [3.224, 3.125, 22.474], [3.23, 3.013, 20.363], [6.741, 2.884, 20.356], [1.474, -0.711, 22.957], [4.978, 4.298, 20.691], [4.974, 4.539, 22.96], [4.974, 8.419, 24.433], [8.473, -0.71, 22.959], [6.724, 3.124, 22.476], [6.429, 0.39, 14.143], [3.172, 8.193, 20.214], [1.473, 8.42, 24.43], [1.388, 9.613, 20.722], [1.51, 4.101, 20.87], [3.225, 8.374, 22.475], [10.225, 1.875, 24.06], [4.845, 5.652, 19.008], [1.474, 4.539, 22.96], [1.474, 5.979, 24.485], [3.573, 7.111, 18.564], [1.721, 1.735, 19.967], [4.941, 6.98, 20.626], [5.135, 1.839, 13.846], [6.789, 4.205, 18.728], [0.438, 7.761, 14.966], [0.041, -0.14, 15.406], [5.105, 9.493, 20.816], [5.223, 4.732, 14.198], [3.388, 2.935, 16.926], [8.51, 0.018, 14.711], [9.987, 2.465, 13.518], [2.58, 6.126, 14.941], [6.576, 3.172, 13.17], [1.221, 6.1, 17.492], [8.042, 9.628, 16.394], [4.769, 5.342, 16.772], [10.747, 4.365, 15.543], [1.181, 6.38, 13.533], [7.51, 4.167, 15.92], [0.356, 2.367, 15.395], [4.722, 6.454, 15.084], [1.505, 9.048, 17.149]]}, "run_times": ["melt and quench of 2 cells with the learned potential PET-MAD, 64 runs (166 atoms): 2,063 to 6,003 s each on 4 vCPUs (AMD EPYC, Intel Xeon).", "r²SCAN relaxation, 128 runs (166 atoms): 557 to 3,109 s each on 16 vCPUs (AMD EPYC, Intel Xeon).", "HSE06 single point, 4 runs (166 atoms): 847 to 1,569 s each on 16 vCPUs (AMD EPYC, Intel Xeon)."]}